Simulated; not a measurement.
{"formula": "Zr2ZnGe", "space_group": "P2_1/m", "property": "relaxed structure and formation energy", "method": {"name": "r²SCAN", "program": "dft", "known_error": "On alloys and other crystals with few anions or none in our tests, it missed measured formation enthalpies by 0.05 eV per atom and volumes by 1.5% on average. Its competing phases and elements may have used any of our builds. Put on one zero, their energies agreed within 0.13 meV per atom in nine of ten, but about one magnetic run in fifty ended in another state."}, "notes": ["A learned potential took the relaxation's first steps, and DFT finished it. No distortion of lower symmetry was looked for, except any that an order of spins or orbitals brings, so the crystal may be unstable against one.", "The hull is built from a list of measured and predicted phases of these elements, in the same method. Most of those were relaxed by a learned potential and then loosely by DFT, which in a few left the potential's cell as it was.", "In our tests the cohesive energies of 22 transition metals missed by 0.4 eV per atom on average, and a compound carries its elements' errors in proportion.", "The states at the Fermi level are averaged over about 0.1 eV.", "A label such as Zr1 counts that element's sites, in the structure's order.", "The formation energy is relative to ω-Zr (lower in r²SCAN than its usual form), hcp Zn and diamond Ge.", "Our list of phases has no other structure of this formula, so none was compared."], "values": {"formation_energy_eV_per_atom": -0.669, "energy_above_hull_meV_per_atom": 31, "cohesive_energy_eV_per_atom": 4.85, "band_gap_eV": 0.0, "states_at_fermi_level_per_eV_per_atom": 0.57, "unenhanced_sommerfeld_coefficient_mJ_per_K2_per_mol_of_atoms": 1.33, "density_g_per_cm3": 7.05, "volume_Å3_per_atom": 18.87, "magnetic_order": "none", "dimensions_of_bonding": 3, "is_polar": false, "nearest_neighbours_Å": {"Zn–Ge": 2.51, "Zr–Ge": 2.79, "Zr–Zn": 2.79}, "neighbours": {"Zr1": "4 Zn (1 at 2.79, 2 at 2.81 and 1 at 3.00 Å), 3 Ge (2 at 2.80 and 1 at 3.00 Å) and 6 Zr (2 at 3.47, 2 at 3.48 and 2 at 3.51 Å)", "Zr2": "4 Ge (2 at 2.79, 1 at 2.82 and 1 at 2.99 Å), 3 Zn (2 at 2.80 and 1 at 3.02 Å) and 6 Zr (2 at 3.45, 2 at 3.48 and 2 at 3.50 Å)", "Zn": "2 Ge at 2.51 Å (98° apart) and 7 Zr at 2.79 to 3.02 Å", "Ge": "2 Zn at 2.51 Å (98° apart) and 7 Zr at 2.79 to 3.00 Å"}, "shortest_distances_of_other_pairs_Å": {"Zn–Zn": 3.8, "Ge–Ge": 3.8}, "lowest_mixture_of_other_formulas": [{"formula": "Zr3Ge2", "space_group": "P4/mbm", "share_of_atoms": 0.625, "formation_energy_eV_per_atom": -0.894, "structure_is_by_analogy": true}, {"formula": "ZrZn2", "space_group": "Fd-3m", "share_of_atoms": 0.375, "formation_energy_eV_per_atom": -0.374, "structure_is_from": "the Materials Project"}], "energy_above_that_mixture_meV_per_atom": 31}, "structure": {"cell": {"a": 5.444, "b": 3.801, "c": 7.766, "beta": 110.01}, "sites": [["Zr", "2e", 0.2118, 0.25, 0.4263], ["Zr", "2e", 0.7188, 0.25, 0.9296], ["Zn", "2e", 0.6253, 0.25, 0.2907], ["Ge", "2e", 0.1337, 0.25, 0.7907]], "relaxed_in": "r²SCAN", "before_relaxation": {"source": "a calculated one from the Alexandria database", "space_group": "P2_1/m", "cell": {"a": 5.477, "b": 3.829, "c": 7.785, "beta": 110.23}, "sites": [["Zr", "2e", 0.2111, 0.25, 0.4249], ["Zr", "2e", 0.7217, 0.25, 0.9293], ["Zn", "2e", 0.6242, 0.25, 0.2913], ["Ge", "2e", 0.1341, 0.25, 0.7912]]}}, "notes_on_the_results": {"notes": ["No lower state came from starting with parallel or opposed spins."]}, "run_times": {"relaxation_and_ground_state": ["The learned potential PET-MAD, first guess at the structure, which DFT may not use (8 atoms): 11 s on 4 vCPUs (Intel Xeon).", "r²SCAN single point, 9 runs (8 atoms): from 12 s (240 k-points, light settings) to 27 s (240 k-points, spin-polarised, light settings) on 4 vCPUs (AMD EPYC), summing to 3.0 min.", "r²SCAN single point, 3 runs: from 10 s (8 atoms, 616 k-points) to 13 s (16 atoms, 120 k-points, spin-polarised, light settings) on 16 vCPUs (AMD EPYC), summing to 35 s.", "r²SCAN relaxation (8 atoms, 240 k-points, 6 steps): 15 s on 16 vCPUs (AMD EPYC).", "r²SCAN single point with band energies (8 atoms, 288 k-points, bands at 416 k-points): 11 s on 16 vCPUs (AMD EPYC).", "Together these used 29 vCPU-minutes."]}}